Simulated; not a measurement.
{"formula": "Ta2FePd", "space_group": "P4/mmm", "property": "plasma frequency and Fermi velocity", "method": {"name": "r²SCAN", "program": "The DFT code and BoltzTraP2 26.3.1", "known_error": "In our tests on 28 metals, its plasma frequencies missed the measured ones by 13% in the median and were mostly too high, most of all in the magnets Fe and FeSn, at 1.7 and 2.6 times the measured."}, "notes": ["BoltzTraP2 interpolated the bands from 315 irreducible k-points. The sums over the Fermi surface are at 300 K, without spin–orbit coupling. The plasma frequency is Drude's, unscreened. All electrons are taken to have one mean free path λ, which isn't calculated. Correlations that make electrons heavier are left out.", "These are the figures of the magnetic order that is given, and can change much with that order.", "The remaining notes are on the crystal's structure and ground state.", "r²SCAN puts the magnetic metals Cr, Fe and Co too low in energy beside many of their compounds, so one that has been made can seem unstable, most of all where that element is among its competing phases.", "r²SCAN can give a metal moments that are too large, or that the real one lacks, and can choose the wrong order."], "caution": "The crystal's structure or ground state is in some doubt; see the notes after the results.", "structure": {"cell": {"a": 2.885, "c": 7.339}, "sites": [["Ta", "2g", 0, 0, 0.2244], ["Fe", "1c", 0.5, 0.5, 0], ["Pd", "1d", 0.5, 0.5, 0.5]], "relaxed_in": "r²SCAN", "starting_structure": "a calculated one from the Alexandria database"}, "values": {"plasma_frequency_eV": 5.02, "rms_fermi_velocity_1e5_m_per_s": 5.04, "resistivity_times_mean_free_path_1e-16_ohm_m2": 10.4, "lowest_plasma_frequency_eV": 4.07, "highest_plasma_frequency_eV": 5.43, "resistivity_times_mean_free_path_along_best_axis_1e-16_ohm_m2": 8.87, "resistivity_times_mean_free_path_along_worst_axis_1e-16_ohm_m2": 16.2, "spin_polarisation_of_current_percent": 27}, "ground_state": {"method": "r²SCAN", "program": "dft", "energy_above_hull_meV_per_atom": 120, "magnetic_order": "ferromagnetic", "kind_of_order_is_decided_in_this_method": false}, "notes_on_the_results": {"notes": ["The plasma frequency is 5.43 eV in the ab plane and 4.07 along c, with a root mean square of 5.02.", "The resistivity times λ is 8.87 × 10⁻¹⁶ Ω m² in the ab plane and 16.2 along c, with a harmonic mean of 10.4.", "The mean plasma frequency is 4.00 eV for the majority spin and 3.03 eV for the minority spin, which add in squares. In these sums the two spins have 0.39 and 0.18 states per eV and atom, with root-mean-square velocities of 4.87 and 5.40 × 10⁵ m/s. With one relaxation time, the current's spin polarisation is 27%, in favour of the majority spin.", "The remaining notes are on the crystal's structure and ground state.", "The magnetic order is undecided, since the lowest states are too close to rank with confidence."]}, "run_times": {"this_property": ["r²SCAN single point with band energies, 3 runs (4 atoms, 3,456 k-points, spin-polarised): from 12 s (bands at 126 k-points) to 17 s (bands at 320 k-points) on 16 vCPUs (AMD EPYC), summing to 43 s.", "BoltzTraP2, band interpolation and Boltzmann transport, 2 runs (4 atoms, 10 bands): 16 s (126 irreducible k-points) and 16 s (315 irreducible k-points) on 4 vCPUs (AMD EPYC).", "Together these used 14 vCPU-minutes."]}}